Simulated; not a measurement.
{"formula": "Rb3CaV2F9", "space_group": "P-3m1", "property": "magnetic ground state among collinear orders", "method": {"name": "r²SCAN+U (U = 1 eV on V)", "program": "dft", "known_error": "On oxides and halides with a U in our tests, it told rightly whether a magnet has a net moment or is an antiferromagnet in 158 of 184, missed measured ordered moments by 0.3 μB on average, and gave an order to 10 of 11 that really have none. Its competing phases and elements may have used any of our builds. Put on one zero, their energies agreed within 0.13 meV per atom in nine of ten, but about one magnetic run in fifty ended in another state."}, "notes": ["The moments are spins alone, and a site's is that within a sphere whose radius is about 0.4 of its atom's shortest bond.", "In our tests on five chlorides and bromides, the gap in r²SCAN with a U was up to 1.5 eV too narrow. We have tested no fluoride, whose gap may be several eV too narrow."], "caution": "Some of these results are doubtful; see the notes after them.", "values": {"magnetic_order": "antiferromagnetic", "kind_of_order_is_decided_in_this_method": true, "net_moment_μB_per_formula_unit": 0.0, "site_moments_μB": {"V": [2.27, -2.27]}, "list_of_orders": [{"order": "the ground state's order (spins opposed in all of the V–V pairs at 4.22 Å and all at 6.12 Å)", "energy_meV_per_magnetic_atom": -15.6}, {"order": "spins opposed in all of the V–V pairs at 4.22 Å and none at 6.12 Å", "energy_meV_per_magnetic_atom": -15.4}, {"order": "spins opposed in 2/3 of the V–V pairs at 4.22 Å and 2/3 at 6.12 Å", "energy_meV_per_magnetic_atom": -10.4}, {"order": "spins opposed in 2/3 of the V–V pairs at 4.22 Å and 1/3 at 6.12 Å", "energy_meV_per_magnetic_atom": -10.4}, {"order": "parallel spins", "energy_meV_per_magnetic_atom": 0}]}, "structure": {"cell": {"a": 6.034, "c": 7.403}, "sites": [["Rb", "1a", 0, 0, 0], ["Rb", "2d", "1/3", "2/3", 0.3269], ["Ca", "1b", 0, 0, 0.5], ["V", "2d", "1/3", "2/3", 0.8396], ["F", "3e", 0.5, 0, 0], ["F", "6i", 0.1724, 0.8276, 0.6755]], "relaxed_in": "r²SCAN+U (U = 1 eV on V)", "starting_structure": "a calculated one from the Alexandria database"}, "ground_state": {"method": "r²SCAN+U", "program": "dft", "energy_above_hull_meV_per_atom": 1}, "notes_on_the_results": {"notes": ["By their coarse meshes of k-points, the list's energies can be several meV off.", "Spins are opposed in all of the V–V pairs at 4.22 Å and in none at 6.03 Å. The spins form alternating (001) layers, 2.4 to 5.0 Å apart. The pairs that F bridges at over 140° are V–F–V at 4.22 Å (180°), all opposed.", "This is the lowest state found from nine collinear starts. The list's distances and energies, per V, are from rougher runs with fewer k-points, on the structure relaxed from parallel spins. With the full k-points, and relaxed only where that promised a gain, this state lies 15.5 meV per V below parallel spins. Relaxing this order promised next to no gain, so its structure is the one to which the parallel start relaxed. The list leaves out further states, from −5.3 up."]}}